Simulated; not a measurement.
{"series": "Substitutes for Cd, and its vacancy, at the Frank partial of interstitial type (Cd core) in CdTe", "what_changes": "the defect", "about": "These values are gathered from the members' own records, and the series may have further members that aren't given here. A pair of members is compared in the methods that have both. The methods disagree on it if two put it in opposite orders, each by more than any stated margin, and it's otherwise too close to tell if one is within that margin. Signs are counted likewise. A percentage is null where the mean size is within the margin. Agreement between methods doesn't show that they're right.", "quantities": [{"quantity": "the binding energy at the best place found, with the Fermi level at mid-gap unless a note says otherwise, in eV (positive for attraction)", "methods_and_checks": ["Plane-wave PAW DFT, on periodic arrays of dislocations 1 to 4 nm apart. r²SCAN relaxed the structures, and the other methods are single points. This kind of calculation missed its small check against measurements. In Si, r²SCAN binds neutral O 44% and neutral B 90% more strongly than measured, and neutral Au 53% more weakly, though measurements average over sites. A weaker check of sites, mostly against images of nitride alloys, passed with 9 of 10: in eight cases in GaN, AlN and diamond (four from one experiment) r²SCAN puts the solute on the observed side of the core, as its size alone would, and in GaN it picks the dislocation that gathers more Al, but not the one that gathers more Mg. Binding energies in other hosts, and the charge levels, are unchecked."], "members": [{"member": "vacancy", "note": "Its charge is 0 at the core and −2 in the perfect crystal. Its Fermi level is 65% of the way up the gap. Its record lists doubts.", "r²SCAN": 1.92, "HSE06": 2.16, "dielectric-dependent r²SCAN hybrid": 1.93}, {"member": "Li", "note": "Its charge is +1 at the core and −1 in the perfect crystal. Its Fermi level is 65% of the way up the gap. Its record lists doubts.", "r²SCAN": 0.79, "HSE06": 0.94, "dielectric-dependent r²SCAN hybrid": 0.68}, {"member": "Na", "note": "Its charge is +1 at the core and −1 in the perfect crystal. Its Fermi level is 65% of the way up the gap. Its record lists doubts.", "r²SCAN": 1.19, "HSE06": 1.28, "dielectric-dependent r²SCAN hybrid": 1.04}, {"member": "Mg", "note": "Its Fermi level is 65% of the way up the gap.", "r²SCAN": 0.04, "HSE06": 0.06, "dielectric-dependent r²SCAN hybrid": 0.05}, {"member": "Al", "note": "Its charge is +1 at the core and +1 in the perfect crystal. Its Fermi level is 65% of the way up the gap. Its record lists doubts.", "r²SCAN": 0.54, "HSE06": 0.56, "dielectric-dependent r²SCAN hybrid": 0.56}, {"member": "Fe", "note": "Its Fermi level is 65% of the way up the gap.", "r²SCAN": 0.21, "HSE06": 0.17, "dielectric-dependent r²SCAN hybrid": 0.18}, {"member": "Cu", "note": "Its charge is +1 at the core and −1 in the perfect crystal. Its Fermi level is 65% of the way up the gap. Its record lists doubts.", "r²SCAN": 0.62, "HSE06": 0.73, "dielectric-dependent r²SCAN hybrid": 0.52}, {"member": "Zn", "note": "Its Fermi level is 65% of the way up the gap.", "r²SCAN": 0.18, "HSE06": 0.18, "dielectric-dependent r²SCAN hybrid": 0.19}, {"member": "Ag", "note": "Its charge is +1 at the core and −1 in the perfect crystal. Its Fermi level is 65% of the way up the gap. Its record lists doubts.", "r²SCAN": 0.83, "HSE06": 0.92, "dielectric-dependent r²SCAN hybrid": 0.73}, {"member": "In", "note": "Its charge is +1 at the core and +1 in the perfect crystal. Its Fermi level is 65% of the way up the gap. Its record lists doubts.", "r²SCAN": 0.49, "HSE06": 0.51, "dielectric-dependent r²SCAN hybrid": 0.5}, {"member": "Sn", "note": "Its charge is +2 at the core and 0 in the perfect crystal. Its Fermi level is 65% of the way up the gap. Its record lists doubts.", "r²SCAN": 1.35, "HSE06": 1.44, "dielectric-dependent r²SCAN hybrid": 1.28}, {"member": "Hg", "note": "Its charge is +2 at the core and 0 in the perfect crystal. Its Fermi level is 65% of the way up the gap. Its record lists doubts.", "r²SCAN": 0.77, "HSE06": 0.76, "dielectric-dependent r²SCAN hybrid": 0.65}], "agreement": {"margin": 0.03, "all methods": {"on_each_member's_sign": {"agree": 12, "disagree": 0}, "on_each_pair's_order": {"agree": 60, "disagree": 1, "too_close_to_tell": 5}}, "HSE06 against r²SCAN": {"on_each_member's_sign": {"agree": 12, "disagree": 0}, "on_each_pair's_order": {"agree": 62, "disagree": 0, "too_close_to_tell": 4}, "mean_difference": 0.065, "mean_absolute_difference_as_percent_of_the_mean_size": 9.9, "mean_absolute_difference_in_changes_between_members_as_percent_of_their_mean_size": 14.6}, "dielectric-dependent r²SCAN hybrid against r²SCAN": {"on_each_member's_sign": {"agree": 12, "disagree": 0}, "on_each_pair's_order": {"agree": 62, "disagree": 1, "too_close_to_tell": 3}, "mean_difference": -0.0517, "mean_absolute_difference_as_percent_of_the_mean_size": 8.3, "mean_absolute_difference_in_changes_between_members_as_percent_of_their_mean_size": 11.8}}}]}